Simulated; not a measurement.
{"formula": "MnFe3", "space_group": "P-6m2", "property": "relaxed structure and formation energy", "method": {"name": "r²SCAN", "program": "dft", "known_error": "On magnetic metals in our tests, it missed measured formation enthalpies by 0.08 eV per atom and volumes by 2% on average. Its competing phases and elements may have used any of our builds. Put on one zero, their energies agreed within 0.13 meV per atom in nine of ten, but about one magnetic run in fifty ended in another state."}, "notes": ["A learned potential took the relaxation's first steps, and DFT finished it. No distortion of lower symmetry was looked for, except any that an order of spins or orbitals brings, so the crystal may be unstable against one.", "The hull is built from a list of measured and predicted phases of these elements, in the same method. Most of those were relaxed by a learned potential and then loosely by DFT, which in a few left the potential's cell as it was.", "In our tests the cohesive energies of 22 transition metals missed by 0.4 eV per atom on average, and a compound carries its elements' errors in proportion.", "The states at the Fermi level are averaged over about 0.1 eV.", "A label such as Fe1 counts that element's sites, in the structure's order.", "The formation energy is relative to antiferromagnetic δ-Mn (lower in r²SCAN than its usual form) and ferromagnetic bcc Fe.", "r²SCAN puts the magnetic metals Cr, Fe and Co too low in energy beside many of their compounds, so one that has been made can seem unstable, most of all where that element is among its competing phases. In our tests, the formation energies of CoSb, Co₂P, Zr₂Co, HfCo₂, FeGe, FeSi and Cr₃Si lay about 0.1 to 0.2 eV per atom above measured ones, but those of Pt's alloys with Cr or Fe (CrPt₃, FePt, FePt₃ and Fe₃Pt) lay about as far below.", "r²SCAN can give a metal moments that are too large, or that the real one lacks, and can choose the wrong order."], "structure": {"cell": {"a": 2.607, "c": 8.757}, "sites": [["Mn", "1a", 0, 0, 0], ["Fe", "1b", 0, 0, 0.5], ["Fe", "2h", "1/3", "2/3", 0.25]], "relaxed_in": "r²SCAN", "before_relaxation": {"source": "a calculated one from the Alexandria database", "space_group": "P-6m2", "cell": {"a": 2.468, "c": 7.829}, "sites": [["Mn", "1a", 0, 0, 0], ["Fe", "1b", 0, 0, 0.5], ["Fe", "2h", "1/3", "2/3", 0.2507]]}}, "values": {"formation_energy_eV_per_atom": 0.193, "energy_above_hull_meV_per_atom": 193, "cohesive_energy_eV_per_atom": 4.11, "band_gap_eV": 0.0, "states_at_fermi_level_per_eV_per_atom": 0.81, "unenhanced_sommerfeld_coefficient_mJ_per_K2_per_mol_of_atoms": 1.91, "density_g_per_cm3": 7.17, "volume_Å3_per_atom": 12.88, "magnetic_order": "ferromagnetic", "kind_of_order_is_decided_in_this_method": true, "net_moment_μB_per_formula_unit": 12.2, "dimensions_of_bonding": 3, "is_polar": false, "nearest_neighbours_Å": {"Fe–Fe": 2.61, "Mn–Mn": 2.61}, "neighbours": {"Mn": "6 Mn at 2.61 Å and 6 Fe at 2.66 Å [anticuboctahedron]", "Fe1": "12 Fe (6 at 2.61 and 6 at 2.66 Å) [anticuboctahedron]", "Fe2": "9 Fe (6 at 2.61 and 3 at 2.66 Å) and 3 Mn at 2.66 Å [anticuboctahedron]"}, "lowest_mixture_of_other_formulas": [{"formula": "Fe", "share_of_atoms": 0.75}, {"formula": "Mn", "share_of_atoms": 0.25}], "energy_above_that_mixture_meV_per_atom": 193}, "notes_on_the_results": {"notes": ["Another structure of this formula, one from the Materials Project in space group P4/mmm, lies 113 meV per atom below the crystal. That structure has a formation energy of 0.080 eV per atom and 12.1 Å³ per atom, and is listed with 4 atoms in its primitive cell. On its own mesh of k-points, that structure's gap is zero in r²SCAN."]}, "run_times": {"relaxation_and_ground_state": ["The learned potential PET-OMat, first guess at the structure, which DFT may not use (4 atoms): 8 s on 4 vCPUs (AMD EPYC).", "r²SCAN single point, 18 runs (spin-polarised): from 9 s (4 atoms, 243 k-points) to 95 s (8 atoms, 900 k-points) on 4 vCPUs (Intel Xeon), summing to 6.3 min.", "r²SCAN relaxation, 2 runs (4 atoms, spin-polarised): 18 s (980 k-points, 5 steps) and 36 s (1,125 k-points, 9 steps) on 4 vCPUs (Intel Xeon).", "r²SCAN relaxation, 4 runs (spin-polarised): from 9 s (8 atoms, 900 k-points, 5 steps) to 34 s (4 atoms, 5,000 k-points, 6 steps) on 16 vCPUs, summing to 83 s.", "r²SCAN single point with band energies (4 atoms, 5,000 k-points, bands at 345 k-points, spin-polarised): 30 s on 16 vCPUs (Intel Xeon).", "Together these used 60 vCPU-minutes."]}}